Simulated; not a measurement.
{"material": "YC₂ on AlN(0001)", "family": "contacts to nitride semiconductors", "design": {"semiconductor": "AlN", "face": "(0001)", "contact": "YC2"}, "name": "YC₂ on AlN(0001)", "semiconductor": "AlN", "semiconductor_face": "(0001)", "contact": "YC2", "contact_structure": "relaxed from COD 1532420", "contact_space_group": "I4/mmm", "spin": "none, so any magnetic order is left out", "terminating_element": null, "segregated_element": null, "method": "Periodic cells of alternating semiconductor and contact, each with two interfaces and its own orientation of the contact, which takes the strain. The learned potential PET-MAD chose each cell's endings and arrangement. Our DFT code then relaxed all but the semiconductor's middle in r²SCAN (PAW, 480 eV). A barrier joins r²SCAN's Fermi level to the bulk's HSE06 band edges through the electrostatic potential in that middle, with spin–orbit coupling in the valence edge. It is the named face's, and the interface energy is the mean of that face's and the opposite one's. The interface energy is against the bulk semiconductor and the strained contact, whose strain energy is the learned potential's, at the chemical potentials given, which are in the middle of any range that is left free, and against the pure element for any added atoms. That with no reservoir has each cell at the potentials that favour it least, of those that the two crystals allow. A relaxation has settled once its forces are under 0.12 eV/Å and the next step promises under 0.03 eV, or once they are under 0.35 eV/Å and two steps have gained under 0.03 eV.", "check_against_measurements": {"summary": "This method failed its comparison with measurements on such contacts. Against published electron barriers of 13 contacts on GaN and AlN, it was 1.16 eV off (root mean square), though studies of n-type and p-type layers differ by more than that among themselves. Within one study, the difference between two contacts was 1.00 eV off, which is worse than the 0.42 eV of predicting none. AlGaN₂, BN, most compounds and interface energies are unchecked. That comparison came before the search was made to favour stoichiometric faces, and a rerun of most of its cases was still worse than predicting none. The calculated gaps of GaN and AlN are 3.15 and 5.61 eV, against a measured 3.43 (Liu et al., MRS Proceedings) and 6.02 (Physical Review B 82, 075208, 2010). So these values are this method's, and aren't known to be a real contact's.", "properties": {}}, "notes": ["on this polar face the barrier is rough, as the potential's slope in the semiconductor's middle is followed in a straight line to the face", "every interface is clean and at 0 K; the search lets the outer 3 to 4 Å of each crystal mix, which for a reactive metal can take up most or all of the contact, as that may be only 11 Å thick", "the search is short and can miss the lowest arrangement, and the barriers have no image lowering or band bending", "the k-mesh is shifted to leave out the zone's centre, so states at a band's very edge aren't sampled; a negative barrier means that the Fermi level lies in the band, and its size is rough", "VASP supplied the band edges' small steps from the k-mesh to the true extrema, and the spin–orbit shift", "in choosing the cells, any more or less N than a stoichiometric face has was priced at whichever end of the semiconductor's range of chemical potentials favours it least", "the search could add or remove outer atoms, so the element that meets the contact needn't be the one that usually ends this face"], "caution": "Some of these results are doubtful; see the notes after them.", "electron_barrier_eV": 1.79, "hole_barrier_eV": 3.81, "hse06_band_gap_eV": 5.61, "interface_energy_J_per_m2": 1.77, "interface_energy_with_no_reservoir_J_per_m2": 2.06, "values_are": "means over the cells", "cells_without_a_result": 0, "barrier_standard_error_eV": 0.2, "barrier_standard_error_is": "from these cells' scatter", "chemical_potentials_against_the_elements_eV": {"Al": -1.63, "N": -1.63, "Y": -0.67, "C": -0.34}, "cells": [{"contact_face": "(001)", "contact_strains_percent": [3.5, -0.4], "area_angstrom2": 41.8, "formula": "C20Al45N45Y12", "electron_barrier_eV": 2.18, "hole_barrier_eV": 3.43, "interface_energy_J_per_m2": 1.57, "rough_electron_barrier_at_the_opposite_face_eV": 3.02, "k_mesh": [6, 4, 1], "largest_force_eV_per_angstrom": 0.117, "relaxation_settled": true, "thickest_mixed_layer_angstrom": 0.0, "contact_atoms": 32, "contact_atoms_over_3.6_angstrom_from_the_semiconductors": 20, "structure_from_the_learned_potential": {"lattice_angstrom": [[0.0, 5.38, 0.0], [-7.765, -2.69, 0.0], [-0.477, 0.784, 34.72]], "species": ["Y", "Y", "Y", "C", "C", "C", "C", "Y", "Y", "Y", "N", "N", "N", "N", "N", "Al", "Al", "Al", "Al", "Al", "N", "N", "N", "N", "N", "Al", "Al", "Al", "Al", "Al", "N", "N", "N", "N", "N", "Al", "Al", "Al", "Al", "Al", "N", "N", "N", "N", "N", "Al", "Al", "Al", "Al", "Al", "N", "N", "N", "N", "N", "Al", "Al", "Al", "Al", "Al", "N", "N", "N", "N", "N", "Al", "Al", "Al", "Al", "Al", "N", "N", "N", "N", "N", "Al", "Al", "Al", "Al", "Al", "N", "N", "N", "N", "N", "Al", "Al", "Al", "Al", "Al", "N", "N", "N", "N", "N", "Al", "Al", "Al", "Al", "Al", "C", "C", "C", "C", "Y", "Y", "Y", "C", "C", "C", "C", "C", "C", "Y", "Y", "Y", "C", "C", "C", "C", "C", "C"], "cartesian_positions_angstrom": [[-3.481, 3.848, -15.44], [-0.855, 1.151, -15.387], [-6.055, 1.152, -15.171], [-0.963, 3.826, -14.588], [-3.386, 1.16, -14.626], [-6.046, -1.513, -14.553], [-6.053, 1.371, -12.834], [-3.858, 1.199, -12.23], [-0.463, 3.777, -12.183], [-6.108, -1.735, -12.142], [-7.762, 2.658, -10.415], [-4.623, 2.691, -10.381], [-6.233, -0.122, -10.292], [-1.544, 2.739, -10.298], [-3.125, 0.075, -10.27], [-6.19, 1.709, -9.751], [-1.599, 4.538, -9.638], [-0.042, 1.755, -9.657], [-4.624, -0.901, -9.646], [-3.062, 1.864, -9.593], [-6.208, 1.784, -7.831], [-1.552, 4.496, -7.767], [-0.016, 1.776, -7.776], [-4.649, -0.905, -7.768], [-3.104, 1.81, -7.737], [-6.216, -0.007, -7.195], [-7.752, 2.68, -7.171], [-4.675, 2.686, -7.163], [-3.108, 0.005, -7.152], [-1.545, 2.698, -7.15], [-6.213, 0.0, -5.296], [-3.106, -0.0, -5.271], [-4.666, 2.687, -5.278], [0.005, -0.004, -5.283], [-1.55, 2.692, -5.27], [0.004, 1.791, -4.677], [-4.663, -0.897, -4.677], [-6.213, 1.788, -4.673], [-1.551, 4.485, -4.671], [-3.108, 1.795, -4.674], [0.0, 1.793, -2.781], [-4.659, -0.897, -2.781], [-6.212, 1.793, -2.781], [-1.553, 4.483, -2.781], [-3.106, 1.793, -2.781], [-6.212, 0.0, -2.193], [-3.106, 0.0, -2.193], [-4.659, 2.69, -2.193], [0.0, 0.0, -2.193], [-1.553, 2.69, -2.193], [-6.212, 0.0, -0.294], [-3.106, 0.0, -0.294], [-4.659, 2.69, -0.294], [0.0, 0.0, -0.294], [-1.553, 2.69, -0.294], [0.0, 1.793, 0.294], [-4.659, -0.897, 0.294], [-6.212, 1.793, 0.294], [-1.553, 4.483, 0.294], [-3.106, 1.793, 0.294], [0.0, 1.793, 2.193], [-4.659, -0.897, 2.193], [-6.212, 1.793, 2.193], [-1.553, 4.483, 2.193], [-3.106, 1.793, 2.193], [-6.212, 0.0, 2.781], [-3.106, 0.0, 2.781], [-4.659, 2.69, 2.781], [0.0, 0.0, 2.781], [-1.553, 2.69, 2.781], [-6.215, -0.002, 4.698], [-3.104, -0.004, 4.687], [-4.646, 2.692, 4.703], [-0.015, 0.005, 4.701], [-1.55, 2.688, 4.69], [-0.008, 1.799, 5.269], [-4.652, -0.887, 5.258], [-6.216, 1.803, 5.232], [-1.566, 4.471, 5.269], [-3.088, 1.78, 5.26], [-6.217, 1.826, 7.131], [-4.653, -0.876, 7.185], [-0.006, 1.807, 7.213], [-3.069, 1.762, 7.182], [-1.579, 4.452, 7.2], [-4.628, 2.68, 7.651], [-0.028, -0.014, 7.695], [-6.207, 0.053, 7.686], [-3.101, -0.012, 7.798], [-1.564, 2.678, 7.806], [-4.584, 2.668, 9.522], [-0.062, -0.017, 9.601], [-6.207, 0.145, 9.616], [-3.133, -0.057, 9.806], [-1.536, 2.635, 9.861], [-6.187, 1.978, 10.128], [-7.65, -0.929, 10.099], [-4.77, -0.959, 10.112], [-3.173, 1.754, 10.342], [-1.534, 4.465, 10.382], [-6.056, -1.794, 11.598], [-3.67, 1.744, 12.363], [-1.342, 4.514, 12.422], [-6.394, -1.164, 12.732], [-3.886, -0.889, 13.396], [-1.296, 1.852, 13.485], [-6.481, 1.802, 13.518], [-3.869, 1.819, 13.659], [-1.313, 4.559, 13.738], [-6.546, -0.679, 13.929], [-1.343, 1.882, 15.747], [-6.494, 1.935, 15.824], [-3.924, -0.832, 15.687], [-3.897, 1.898, 16.311], [-1.366, 4.598, 16.324], [-6.529, -0.757, 16.438], [-1.336, 1.918, 17.049], [-6.526, 1.955, 17.108], [-3.95, -0.779, 16.987], [-3.909, 1.925, 18.794], [-1.388, 4.617, 18.834], [-6.524, -0.744, 18.872]]}, "structure_relaxed_in_r2scan": {"lattice_angstrom": [[0.0, 5.38, 0.0], [-7.765, -2.69, 0.0], [-0.46, 0.996, 34.69]], "species": ["Y", "Y", "Y", "C", "C", "C", "C", "Y", "Y", "Y", "N", "N", "N", "N", "N", "Al", "Al", "Al", "Al", "Al", "N", "N", "N", "N", "N", "Al", "Al", "Al", "Al", "Al", "N", "N", "N", "N", "N", "Al", "Al", "Al", "Al", "Al", "N", "N", "N", "N", "N", "Al", "Al", "Al", "Al", "Al", "N", "N", "N", "N", "N", "Al", "Al", "Al", "Al", "Al", "N", "N", "N", "N", "N", "Al", "Al", "Al", "Al", "Al", "N", "N", "N", "N", "N", "Al", "Al", "Al", "Al", "Al", "N", "N", "N", "N", "N", "Al", "Al", "Al", "Al", "Al", "N", "N", "N", "N", "N", "Al", "Al", "Al", "Al", "Al", "C", "C", "C", "C", "Y", "Y", "Y", "C", "C", "C", "C", "C", "C", "Y", "Y", "Y", "C", "C", "C", "C", "C", "C"], "cartesian_positions_angstrom": [[-3.504, 3.777, -15.382], [-0.885, 1.077, -15.323], [-6.071, 1.058, -15.093], [-0.923, 3.752, -14.598], [-3.465, 1.089, -14.628], [-6.072, -1.56, -14.522], [-6.082, 1.352, -12.787], [-3.83, 1.182, -12.248], [-0.543, 3.793, -12.212], [-6.122, -1.726, -12.128], [-7.767, 2.668, -10.366], [-4.629, 2.695, -10.343], [-6.227, -0.118, -10.241], [-1.539, 2.751, -10.246], [-3.124, 0.083, -10.226], [-6.196, 1.713, -9.75], [-1.596, 4.546, -9.63], [-0.044, 1.762, -9.65], [-4.618, -0.9, -9.639], [-3.065, 1.87, -9.594], [-6.209, 1.787, -7.809], [-1.551, 4.5, -7.738], [-0.015, 1.779, -7.747], [-4.648, -0.903, -7.741], [-3.107, 1.814, -7.718], [-6.215, -0.004, -7.202], [-7.751, 2.683, -7.173], [-4.675, 2.688, -7.167], [-3.107, 0.01, -7.159], [-1.547, 2.702, -7.158], [-6.213, 0.002, -5.285], [-3.106, 0.003, -5.26], [-4.667, 2.689, -5.266], [0.006, -0.003, -5.27], [-1.551, 2.694, -5.26], [0.003, 1.793, -4.688], [-4.663, -0.895, -4.688], [-6.213, 1.788, -4.681], [-1.551, 4.487, -4.681], [-3.108, 1.797, -4.683], [0.0, 1.793, -2.781], [-4.659, -0.897, -2.781], [-6.212, 1.793, -2.781], [-1.553, 4.483, -2.781], [-3.106, 1.793, -2.781], [-6.212, 0.0, -2.193], [-3.106, 0.0, -2.193], [-4.659, 2.69, -2.193], [0.0, 0.0, -2.193], [-1.553, 2.69, -2.193], [-6.212, 0.0, -0.294], [-3.106, 0.0, -0.294], [-4.659, 2.69, -0.294], [0.0, 0.0, -0.294], [-1.553, 2.69, -0.294], [0.0, 1.793, 0.294], [-4.659, -0.897, 0.294], [-6.212, 1.793, 0.294], [-1.553, 4.483, 0.294], [-3.106, 1.793, 0.294], [0.0, 1.793, 2.193], [-4.659, -0.897, 2.193], [-6.212, 1.793, 2.193], [-1.553, 4.483, 2.193], [-3.106, 1.793, 2.193], [-6.212, 0.0, 2.781], [-3.106, 0.0, 2.781], [-4.659, 2.69, 2.781], [0.0, 0.0, 2.781], [-1.553, 2.69, 2.781], [-6.215, -0.005, 4.686], [-3.103, -0.004, 4.679], [-4.645, 2.689, 4.687], [-0.016, 0.002, 4.686], [-1.553, 2.688, 4.681], [-0.011, 1.795, 5.278], [-4.65, -0.892, 5.268], [-6.216, 1.803, 5.236], [-1.566, 4.47, 5.285], [-3.089, 1.779, 5.277], [-6.218, 1.824, 7.111], [-4.651, -0.884, 7.172], [-0.012, 1.8, 7.193], [-3.074, 1.761, 7.184], [-1.578, 4.45, 7.199], [-4.638, 2.674, 7.69], [-0.021, -0.019, 7.725], [-6.211, 0.048, 7.691], [-3.103, -0.015, 7.833], [-1.563, 2.674, 7.845], [-4.602, 2.662, 9.539], [-0.054, -0.024, 9.602], [-6.21, 0.135, 9.564], [-3.133, -0.055, 9.798], [-1.532, 2.627, 9.841], [-6.192, 1.94, 10.207], [-7.63, -0.937, 10.126], [-4.78, -0.956, 10.127], [-3.183, 1.759, 10.397], [-1.525, 4.462, 10.425], [-6.066, -1.691, 11.599], [-3.695, 1.767, 12.392], [-1.302, 4.541, 12.439], [-6.371, -1.064, 12.744], [-3.843, -0.831, 13.388], [-1.305, 1.902, 13.497], [-6.472, 1.868, 13.515], [-3.86, 1.89, 13.708], [-1.302, 4.607, 13.775], [-6.532, -0.686, 13.982], [-1.346, 1.941, 15.773], [-6.51, 1.962, 15.862], [-3.914, -0.763, 15.696], [-3.907, 1.992, 16.272], [-1.359, 4.684, 16.274], [-6.544, -0.667, 16.454], [-1.341, 2.033, 17.063], [-6.538, 2.113, 17.135], [-3.967, -0.659, 16.981], [-3.916, 2.066, 18.756], [-1.399, 4.747, 18.788], [-6.524, -0.628, 18.868]]}}, {"contact_face": "(110)", "contact_strains_percent": [3.5, 0.4], "area_angstrom2": 33.4, "formula": "C20Al36N36Y12", "electron_barrier_eV": 1.52, "hole_barrier_eV": 4.08, "interface_energy_J_per_m2": 1.84, "rough_electron_barrier_at_the_opposite_face_eV": 2.73, "k_mesh": [6, 4, 1], "largest_force_eV_per_angstrom": 0.114, "relaxation_settled": true, "thickest_mixed_layer_angstrom": 0.0, "contact_atoms": 32, "contact_atoms_over_3.6_angstrom_from_the_semiconductors": 24, "structure_from_the_learned_potential": {"lattice_angstrom": [[0.0, 5.38, 0.0], [-6.212, 0.0, 0.0], [2.727, -1.821, 37.522]], "species": ["C", "C", "Y", "C", "Y", "C", "C", "Y", "Y", "N", "N", "N", "N", "Al", "Al", "Al", "Al", "N", "N", "N", "N", "Al", "Al", "Al", "Al", "N", "N", "N", "N", "Al", "Al", "Al", "Al", "N", "N", "N", "N", "Al", "Al", "Al", "Al", "N", "N", "N", "N", "Al", "Al", "Al", "Al", "N", "N", "N", "N", "Al", "Al", "Al", "Al", "N", "N", "N", "N", "Al", "Al", "Al", "Al", "N", "N", "N", "N", "Al", "Al", "Al", "Al", "N", "Al", "N", "N", "N", "Al", "Al", "Al", "C", "C", "C", "Y", "Y", "Y", "Y", "C", "C", "C", "C", "C", "C", "Y", "Y", "C", "C", "C", "C", "Y", "Y", "C", "C"], "cartesian_positions_angstrom": [[-2.867, 3.733, -14.782], [-0.051, 1.433, -14.803], [-5.294, 3.915, -14.897], [-4.97, 1.254, -14.74], [-2.54, 1.119, -14.804], [-1.752, 4.108, -14.141], [-0.902, 4.635, -13.294], [-5.723, 0.954, -12.294], [-2.906, 3.707, -11.965], [-4.644, 2.66, -10.429], [-1.583, 2.709, -10.329], [-3.113, 5.289, -10.33], [-6.187, 0.072, -10.232], [-3.116, 1.716, -9.708], [-4.695, 4.458, -9.665], [-1.486, 4.518, -9.633], [-0.017, 1.861, -9.618], [-3.112, 1.778, -7.81], [-4.659, 4.467, -7.783], [-1.548, 4.487, -7.763], [-0.0, 1.816, -7.755], [-3.11, 5.374, -7.172], [-1.568, 2.69, -7.165], [-6.205, 0.005, -7.166], [-4.649, 2.686, -7.157], [-3.108, 5.38, -5.284], [-4.655, 2.688, -5.275], [0.002, 0.0, -5.281], [-1.559, 2.688, -5.28], [-4.658, 4.483, -4.673], [-0.001, 1.794, -4.676], [-1.554, 4.483, -4.678], [-3.106, 1.79, -4.67], [-4.659, 4.483, -2.781], [0.0, 1.793, -2.781], [-1.553, 4.483, -2.781], [-3.106, 1.793, -2.781], [-3.106, 5.38, -2.193], [-4.659, 2.69, -2.193], [0.0, 0.0, -2.193], [-1.553, 2.69, -2.193], [-3.106, 5.38, -0.294], [-4.659, 2.69, -0.294], [0.0, 0.0, -0.294], [-1.553, 2.69, -0.294], [-4.659, 4.483, 0.294], [0.0, 1.793, 0.294], [-1.553, 4.483, 0.294], [-3.106, 1.793, 0.294], [-4.659, 4.483, 2.193], [0.0, 1.793, 2.193], [-1.553, 4.483, 2.193], [-3.106, 1.793, 2.193], [-3.106, 5.38, 2.781], [-4.659, 2.69, 2.781], [0.0, 0.0, 2.781], [-1.553, 2.69, 2.781], [-3.103, 5.388, 4.742], [-4.658, 2.684, 4.717], [0.0, 0.002, 4.669], [-1.557, 2.685, 4.714], [-4.682, 4.487, 5.232], [-0.004, 1.774, 5.243], [-1.526, 4.484, 5.237], [-3.107, 1.808, 5.272], [-4.704, 4.493, 7.139], [-1.494, 4.485, 7.149], [-0.007, 1.76, 7.163], [-3.11, 1.818, 7.318], [-3.099, 5.287, 7.596], [-4.756, 2.738, 7.698], [-1.469, 2.729, 7.72], [-6.203, 0.014, 7.837], [-3.092, 5.326, 9.47], [-3.133, 1.758, 9.43], [-4.694, 2.691, 9.64], [-1.56, 2.676, 9.682], [-6.184, 5.354, 9.826], [-1.631, 4.497, 10.258], [-4.53, 4.474, 10.263], [-6.189, 1.836, 10.518], [-3.737, 4.637, 12.223], [-2.356, 4.665, 12.236], [-0.162, 1.946, 12.489], [-2.487, 2.042, 12.501], [-6.168, 4.825, 12.698], [-3.046, 4.728, 14.775], [-6.074, 2.065, 14.9], [-3.622, 2.052, 14.938], [-2.331, 2.059, 14.968], [-5.486, 4.749, 15.101], [-0.569, 4.747, 15.114], [-3.616, 4.741, 17.558], [-0.496, 2.045, 17.573], [-6.081, 4.733, 17.606], [-2.957, 2.051, 17.568], [-2.334, 4.744, 17.575], [-5.42, 2.045, 17.579], [-3.603, 2.063, 20.195], [-0.498, 4.713, 20.165], [-6.06, 2.016, 20.164], [-2.962, 4.762, 20.197], [-2.303, 2.067, 20.152], [-5.416, 4.708, 20.178]]}, "structure_relaxed_in_r2scan": {"lattice_angstrom": [[0.0, 5.38, 0.0], [-6.212, 0.0, 0.0], [2.997, -1.874, 37.629]], "species": ["C", "C", "Y", "C", "Y", "C", "C", "Y", "Y", "N", "N", "N", "N", "Al", "Al", "Al", "Al", "N", "N", "N", "N", "Al", "Al", "Al", "Al", "N", "N", "N", "N", "Al", "Al", "Al", "Al", "N", "N", "N", "N", "Al", "Al", "Al", "Al", "N", "N", "N", "N", "Al", "Al", "Al", "Al", "N", "N", "N", "N", "Al", "Al", "Al", "Al", "N", "N", "N", "N", "Al", "Al", "Al", "Al", "N", "N", "N", "N", "Al", "Al", "Al", "Al", "N", "Al", "N", "N", "N", "Al", "Al", "Al", "C", "C", "C", "Y", "Y", "Y", "Y", "C", "C", "C", "C", "C", "C", "Y", "Y", "C", "C", "C", "C", "Y", "Y", "C", "C"], "cartesian_positions_angstrom": [[-3.065, 3.81, -14.8], [-0.295, 1.468, -14.835], [-5.464, 3.995, -14.926], [-5.204, 1.339, -14.77], [-2.763, 1.169, -14.902], [-1.917, 4.125, -14.192], [-1.058, 4.579, -13.299], [-6.099, 1.024, -12.32], [-2.997, 3.76, -11.988], [-4.647, 2.686, -10.358], [-1.571, 2.698, -10.33], [-3.101, 5.291, -10.264], [-6.201, 0.08, -10.196], [-3.112, 1.721, -9.722], [-4.698, 4.484, -9.658], [-1.494, 4.502, -9.637], [-0.002, 1.869, -9.602], [-3.108, 1.786, -7.787], [-4.659, 4.474, -7.75], [-1.547, 4.477, -7.742], [0.0, 1.812, -7.725], [-3.106, 5.378, -7.187], [-1.566, 2.688, -7.167], [-6.207, 0.001, -7.173], [-4.647, 2.69, -7.166], [-3.106, 5.381, -5.276], [-4.653, 2.689, -5.264], [0.002, 0.003, -5.268], [-1.559, 2.69, -5.265], [-4.657, 4.484, -4.686], [-0.0, 1.795, -4.687], [-1.553, 4.485, -4.688], [-3.105, 1.789, -4.68], [-4.659, 4.483, -2.781], [0.0, 1.793, -2.781], [-1.553, 4.483, -2.781], [-3.106, 1.793, -2.781], [-3.106, 5.38, -2.193], [-4.659, 2.69, -2.193], [0.0, 0.0, -2.193], [-1.553, 2.69, -2.193], [-3.106, 5.38, -0.294], [-4.659, 2.69, -0.294], [0.0, 0.0, -0.294], [-1.553, 2.69, -0.294], [-4.659, 4.483, 0.294], [0.0, 1.793, 0.294], [-1.553, 4.483, 0.294], [-3.106, 1.793, 0.294], [-4.659, 4.483, 2.193], [0.0, 1.793, 2.193], [-1.553, 4.483, 2.193], [-3.106, 1.793, 2.193], [-3.106, 5.38, 2.781], [-4.659, 2.69, 2.781], [0.0, 0.0, 2.781], [-1.553, 2.69, 2.781], [-3.103, 5.381, 4.701], [-4.666, 2.689, 4.688], [-0.0, 0.002, 4.669], [-1.549, 2.691, 4.685], [-4.673, 4.485, 5.263], [-0.005, 1.781, 5.278], [-1.534, 4.482, 5.272], [-3.105, 1.806, 5.269], [-4.683, 4.49, 7.161], [-1.517, 4.48, 7.177], [-0.011, 1.771, 7.187], [-3.108, 1.813, 7.182], [-3.1, 5.364, 7.662], [-4.694, 2.702, 7.737], [-1.533, 2.696, 7.777], [-6.203, 0.005, 7.851], [-3.089, 5.365, 9.514], [-3.155, 1.764, 9.981], [-4.703, 2.708, 9.626], [-1.556, 2.7, 9.699], [-6.182, 5.364, 9.841], [-1.623, 4.507, 10.279], [-4.531, 4.469, 10.257], [-6.189, 1.852, 10.524], [-3.684, 4.602, 12.321], [-2.326, 4.664, 12.347], [-0.047, 1.935, 12.515], [-2.365, 2.079, 12.773], [-6.095, 4.879, 12.722], [-3.01, 4.741, 14.9], [-5.973, 2.071, 15.048], [-3.54, 2.018, 15.104], [-2.236, 2.078, 15.137], [-5.454, 4.759, 15.168], [-0.533, 4.774, 15.147], [-3.537, 4.745, 17.647], [-0.418, 2.038, 17.665], [-6.007, 4.744, 17.733], [-2.88, 2.055, 17.647], [-2.258, 4.744, 17.635], [-5.341, 2.05, 17.686], [-3.508, 2.101, 20.281], [-0.446, 4.702, 20.231], [-5.96, 2.035, 20.241], [-2.912, 4.77, 20.307], [-2.213, 2.052, 20.233], [-5.359, 4.745, 20.244]]}}, {"contact_face": "(103)", "contact_strains_percent": [-1.8, -2.5], "area_angstrom2": 66.8, "formula": "C39Al72N72Y23", "electron_barrier_eV": 1.68, "hole_barrier_eV": 3.93, "interface_energy_J_per_m2": 1.9, "rough_electron_barrier_at_the_opposite_face_eV": 2.76, "k_mesh": [4, 4, 1], "largest_force_eV_per_angstrom": 0.206, "relaxation_settled": false, "thickest_mixed_layer_angstrom": 0.0, "contact_atoms": 62, "contact_atoms_over_3.6_angstrom_from_the_semiconductors": 42, "structure_from_the_learned_potential": {"lattice_angstrom": [[-1.553, 8.069, 0.0], [-7.765, -2.69, 0.0], [-1.63, 3.807, 36.412]], "species": ["C", "C", "Y", "Y", "C", "Y", "C", "C", "C", "C", "C", "C", "Y", "Y", "C", "Y", "Y", "Y", "N", "N", "N", "N", "N", "N", "N", "N", "Al", "Al", "Al", "Al", "Al", "Al", "Al", "Al", "N", "N", "N", "N", "N", "N", "N", "N", "Al", "Al", "Al", "Al", "Al", "Al", "Al", "Al", "N", "N", "N", "N", "N", "N", "N", "N", "Al", "Al", "Al", "Al", "Al", "Al", "Al", "Al", "N", "N", "N", "N", "N", "N", "N", "N", "Al", "Al", "Al", "Al", "Al", "Al", "Al", "Al", "N", "N", "N", "N", "N", "N", "N", "N", "Al", "Al", "Al", "Al", "Al", "Al", "Al", "Al", "N", "N", "N", "N", "N", "N", "N", "N", "Al", "Al", "Al", "Al", "Al", "Al", "Al", "Al", "N", "N", "N", "N", "N", "N", "N", "N", "Al", "Al", "Al", "Al", "Al", "Al", "Al", "Al", "N", "N", "N", "N", "N", "N", "N", "N", "Al", "Al", "Al", "Al", "Al", "Al", "Al", "Al", "N", "N", "N", "N", "N", "N", "Al", "N", "N", "Al", "Al", "Al", "Al", "Al", "Al", "Al", "C", "C", "C", "C", "C", "Y", "Y", "Y", "C", "C", "C", "Y", "Y", "Y", "C", "C", "C", "C", "C", "C", "Y", "Y", "Y", "C", "C", "C", "C", "C", "C", "Y", "Y", "Y", "C", "C", "C", "C", "C", "C", "Y", "Y", "Y", "C", "C", "C"], "cartesian_positions_angstrom": [[-7.502, -0.709, -15.188], [-5.966, 5.135, -13.999], [-2.389, 1.135, -15.158], [-5.467, 2.848, -15.067], [-2.921, 3.568, -14.67], [-8.544, 4.762, -14.961], [-7.961, 2.257, -14.56], [-4.77, 0.536, -14.349], [-3.111, 6.978, -13.976], [-7.605, 2.81, -13.443], [-4.373, 1.331, -13.338], [-1.203, 0.059, -13.357], [-7.006, 0.313, -13.051], [-3.56, -0.897, -12.509], [-0.908, 1.259, -12.942], [-2.852, 2.795, -12.253], [-1.656, 6.378, -11.868], [-6.094, 3.733, -11.921], [-6.256, -0.019, -10.458], [-3.035, 5.396, -10.358], [-3.155, -0.036, -10.325], [-7.74, 2.766, -10.335], [-4.633, 2.75, -10.352], [-6.16, 5.378, -10.327], [-1.562, 7.963, -10.226], [-1.624, 2.687, -10.253], [-7.799, -0.938, -9.815], [-4.739, -0.888, -9.703], [-6.204, 1.731, -9.734], [-1.497, 4.44, -9.63], [-3.17, 7.209, -9.596], [-3.143, 1.738, -9.618], [-4.57, 4.53, -9.617], [-7.742, 4.539, -9.562], [-7.768, -0.903, -7.845], [-4.681, -0.899, -7.803], [-6.207, 1.785, -7.832], [-1.539, 4.491, -7.767], [-3.13, 7.166, -7.74], [-3.125, 1.777, -7.756], [-4.635, 4.494, -7.76], [-7.742, 4.489, -7.721], [-1.544, 2.673, -7.195], [-6.236, -0.008, -7.197], [-0.005, 0.016, -7.177], [-4.67, 2.686, -7.169], [-6.196, 5.395, -7.146], [-3.136, -0.01, -7.148], [-7.744, 2.684, -7.163], [-3.087, 5.38, -7.133], [-6.218, -0.0, -5.297], [-7.758, 2.685, -5.279], [-3.115, -0.004, -5.27], [-4.666, 2.689, -5.283], [-6.205, 5.385, -5.268], [-0.003, 0.003, -5.285], [-1.552, 2.685, -5.295], [-3.1, 5.376, -5.261], [-7.768, -0.897, -4.679], [-1.546, 4.475, -4.675], [-4.667, -0.894, -4.67], [-6.211, 1.788, -4.673], [-7.766, 4.483, -4.681], [-3.106, 7.175, -4.673], [-3.107, 1.794, -4.68], [-4.657, 4.481, -4.669], [-7.765, -0.897, -2.781], [-1.553, 4.483, -2.781], [-4.659, -0.897, -2.781], [-6.212, 1.793, -2.781], [-7.765, 4.483, -2.781], [-3.106, 7.173, -2.781], [-3.106, 1.793, -2.781], [-4.659, 4.483, -2.781], [-6.212, 0.0, -2.193], [-7.765, 2.69, -2.193], [-3.106, 0.0, -2.193], [-4.659, 2.69, -2.193], [-6.212, 5.38, -2.193], [0.0, 0.0, -2.193], [-1.553, 2.69, -2.193], [-3.106, 5.38, -2.193], [-6.212, 0.0, -0.294], [-7.765, 2.69, -0.294], [-3.106, 0.0, -0.294], [-4.659, 2.69, -0.294], [-6.212, 5.38, -0.294], [0.0, 0.0, -0.294], [-1.553, 2.69, -0.294], [-3.106, 5.38, -0.294], [-7.765, -0.897, 0.294], [-1.553, 4.483, 0.294], [-4.659, -0.897, 0.294], [-6.212, 1.793, 0.294], [-7.765, 4.483, 0.294], [-3.106, 7.173, 0.294], [-3.106, 1.793, 0.294], [-4.659, 4.483, 0.294], [-7.765, -0.897, 2.193], [-1.553, 4.483, 2.193], [-4.659, -0.897, 2.193], [-6.212, 1.793, 2.193], [-7.765, 4.483, 2.193], [-3.106, 7.173, 2.193], [-3.106, 1.793, 2.193], [-4.659, 4.483, 2.193], [-6.212, 0.0, 2.781], [-7.765, 2.69, 2.781], [-3.106, 0.0, 2.781], [-4.659, 2.69, 2.781], [-6.212, 5.38, 2.781], [0.0, 0.0, 2.781], [-1.553, 2.69, 2.781], [-3.106, 5.38, 2.781], [-6.221, 0.012, 4.676], [-7.757, 2.688, 4.682], [-3.102, 0.015, 4.745], [-4.648, 2.675, 4.719], [-6.212, 5.374, 4.679], [-0.01, -0.004, 4.724], [-1.563, 2.692, 4.711], [-3.099, 5.379, 4.713], [-7.762, -0.883, 5.236], [-1.529, 4.488, 5.252], [-4.685, -0.9, 5.212], [-6.22, 1.794, 5.265], [-7.758, 4.47, 5.244], [-3.113, 7.161, 5.267], [-3.097, 1.812, 5.278], [-4.663, 4.476, 5.234], [-4.712, -0.907, 7.094], [-4.664, 4.465, 7.136], [-7.745, -0.873, 7.142], [-7.76, 4.476, 7.155], [-1.498, 4.486, 7.174], [-6.23, 1.803, 7.191], [-3.142, 7.138, 7.274], [-3.077, 1.826, 7.411], [0.023, 0.032, 7.63], [-6.206, 5.39, 7.692], [-3.088, 5.268, 7.682], [-3.216, -0.055, 7.664], [-6.201, 0.008, 7.75], [-4.742, 2.729, 7.758], [-7.756, 2.722, 7.815], [-1.421, 2.753, 7.788], [-0.096, 0.019, 9.515], [-6.161, 5.387, 9.549], [-3.07, 5.302, 9.601], [-6.182, 0.013, 9.627], [-3.211, -0.055, 9.643], [-4.652, 2.674, 9.754], [-3.175, 7.118, 9.545], [-1.459, 2.722, 9.842], [-7.741, 2.78, 9.783], [-7.797, 4.694, 10.149], [-3.047, 1.776, 9.562], [-4.653, 4.519, 10.236], [-6.236, 1.738, 10.322], [-7.583, -0.982, 10.338], [-1.532, 4.588, 10.451], [-4.823, -1.038, 10.476], [-6.34, -2.031, 11.777], [-4.667, 4.845, 12.192], [-6.286, 1.441, 12.326], [-1.522, 5.202, 12.432], [-4.754, 6.167, 12.415], [-6.851, 3.826, 12.848], [-0.631, -0.191, 12.684], [-3.838, 1.839, 12.648], [-3.265, -0.619, 12.771], [-6.065, 1.525, 13.652], [-1.408, 5.762, 13.623], [-5.514, -0.968, 14.069], [-0.65, 3.53, 14.43], [-3.762, 5.124, 14.494], [-7.952, -1.75, 14.588], [-3.138, 2.677, 14.608], [-6.314, 4.702, 14.881], [-7.585, -1.2, 15.741], [-2.844, 3.237, 15.793], [-5.973, 5.208, 16.02], [-5.399, 2.439, 15.91], [-8.571, 4.332, 15.998], [-2.254, 0.842, 16.199], [-3.235, 6.344, 16.454], [-4.739, 0.056, 16.449], [-7.83, 1.872, 16.526], [-2.98, 6.785, 17.634], [-4.551, 0.448, 17.667], [-7.539, 2.237, 17.724], [-7.052, -0.342, 17.786], [-2.338, 4.202, 17.907], [-5.391, 6.124, 18.129], [-4.882, 3.363, 18.103], [-7.969, 5.198, 18.15], [-1.742, 1.702, 18.296], [-4.572, 3.883, 19.244], [-7.645, 5.76, 19.274], [-1.392, 2.239, 19.435], [-0.802, -0.303, 19.758], [-3.852, 1.492, 19.956], [-6.966, 3.299, 19.91], [-6.12, 1.19, 21.15], [-1.756, 5.238, 20.122], [-3.234, -0.87, 20.464]]}, "structure_relaxed_in_r2scan": {"lattice_angstrom": [[-1.553, 8.069, 0.0], [-7.765, -2.69, 0.0], [-2.006, 4.02, 36.519]], "species": ["C", "C", "Y", "Y", "C", "Y", "C", "C", "C", "C", "C", "C", "Y", "Y", "C", "Y", "Y", "Y", "N", "N", "N", "N", "N", "N", "N", "N", "Al", "Al", "Al", "Al", "Al", "Al", "Al", "Al", "N", "N", "N", "N", "N", "N", "N", "N", "Al", "Al", "Al", "Al", "Al", "Al", "Al", "Al", "N", "N", "N", "N", "N", "N", "N", "N", "Al", "Al", "Al", "Al", "Al", "Al", "Al", "Al", "N", "N", "N", "N", "N", "N", "N", "N", "Al", "Al", "Al", "Al", "Al", "Al", "Al", "Al", "N", "N", "N", "N", "N", "N", "N", "N", "Al", "Al", "Al", "Al", "Al", "Al", "Al", "Al", "N", "N", "N", "N", "N", "N", "N", "N", "Al", "Al", "Al", "Al", "Al", "Al", "Al", "Al", "N", "N", "N", "N", "N", "N", "N", "N", "Al", "Al", "Al", "Al", "Al", "Al", "Al", "Al", "N", "N", "N", "N", "N", "N", "N", "N", "Al", "Al", "Al", "Al", "Al", "Al", "Al", "Al", "N", "N", "N", "N", "N", "N", "Al", "N", "N", "Al", "Al", "Al", "Al", "Al", "Al", "Al", "C", "C", "C", "C", "C", "Y", "Y", "Y", "C", "C", "C", "Y", "Y", "Y", "C", "C", "C", "C", "C", "C", "Y", "Y", "Y", "C", "C", "C", "C", "C", "C", "Y", "Y", "Y", "C", "C", "C", "C", "C", "C", "Y", "Y", "Y", "C", "C", "C"], "cartesian_positions_angstrom": [[-7.464, -0.764, -15.21], [-5.978, 5.102, -14.004], [-2.35, 1.055, -15.158], [-5.436, 2.818, -15.104], [-2.892, 3.463, -14.745], [-8.519, 4.651, -14.937], [-7.956, 2.206, -14.562], [-4.754, 0.508, -14.37], [-3.062, 7.039, -13.806], [-7.662, 2.752, -13.409], [-4.321, 1.344, -13.383], [-1.196, 0.163, -13.234], [-6.94, 0.322, -13.162], [-3.618, -0.918, -12.572], [-0.903, 1.368, -12.864], [-2.824, 2.791, -12.324], [-1.672, 6.417, -11.849], [-6.103, 3.714, -11.96], [-6.244, -0.016, -10.403], [-3.038, 5.403, -10.312], [-3.151, -0.038, -10.282], [-7.74, 2.773, -10.28], [-4.637, 2.747, -10.327], [-6.158, 5.371, -10.295], [-1.56, 7.977, -10.164], [-1.628, 2.699, -10.216], [-7.802, -0.924, -9.829], [-4.725, -0.892, -9.699], [-6.203, 1.739, -9.732], [-1.502, 4.449, -9.63], [-3.177, 7.212, -9.581], [-3.144, 1.744, -9.633], [-4.57, 4.525, -9.63], [-7.731, 4.54, -9.555], [-7.77, -0.898, -7.814], [-4.679, -0.903, -7.774], [-6.207, 1.786, -7.803], [-1.538, 4.495, -7.74], [-3.13, 7.167, -7.706], [-3.128, 1.779, -7.74], [-4.635, 4.493, -7.743], [-7.739, 4.492, -7.692], [-1.547, 2.675, -7.209], [-6.235, -0.01, -7.203], [-0.004, 0.02, -7.188], [-4.669, 2.686, -7.178], [-6.192, 5.394, -7.151], [-3.138, -0.006, -7.156], [-7.744, 2.686, -7.169], [-3.087, 5.379, -7.139], [-6.219, 0.002, -5.283], [-7.758, 2.685, -5.266], [-3.116, -0.002, -5.257], [-4.664, 2.691, -5.272], [-6.203, 5.386, -5.255], [-0.0, 0.003, -5.272], [-1.554, 2.688, -5.284], [-3.101, 5.377, -5.249], [-7.769, -0.896, -4.691], [-1.546, 4.476, -4.686], [-4.668, -0.892, -4.68], [-6.21, 1.789, -4.683], [-7.764, 4.484, -4.691], [-3.105, 7.177, -4.685], [-3.106, 1.795, -4.691], [-4.657, 4.481, -4.678], [-7.765, -0.897, -2.781], [-1.553, 4.483, -2.781], [-4.659, -0.897, -2.781], [-6.212, 1.793, -2.781], [-7.765, 4.483, -2.781], [-3.106, 7.173, -2.781], [-3.106, 1.793, -2.781], [-4.659, 4.483, -2.781], [-6.212, 0.0, -2.193], [-7.765, 2.69, -2.193], [-3.106, 0.0, -2.193], [-4.659, 2.69, -2.193], [-6.212, 5.38, -2.193], [0.0, 0.0, -2.193], [-1.553, 2.69, -2.193], [-3.106, 5.38, -2.193], [-6.212, 0.0, -0.294], [-7.765, 2.69, -0.294], [-3.106, 0.0, -0.294], [-4.659, 2.69, -0.294], [-6.212, 5.38, -0.294], [0.0, 0.0, -0.294], [-1.553, 2.69, -0.294], [-3.106, 5.38, -0.294], [-7.765, -0.897, 0.294], [-1.553, 4.483, 0.294], [-4.659, -0.897, 0.294], [-6.212, 1.793, 0.294], [-7.765, 4.483, 0.294], [-3.106, 7.173, 0.294], [-3.106, 1.793, 0.294], [-4.659, 4.483, 0.294], [-7.765, -0.897, 2.193], [-1.553, 4.483, 2.193], [-4.659, -0.897, 2.193], [-6.212, 1.793, 2.193], [-7.765, 4.483, 2.193], [-3.106, 7.173, 2.193], [-3.106, 1.793, 2.193], [-4.659, 4.483, 2.193], [-6.212, 0.0, 2.781], [-7.765, 2.69, 2.781], [-3.106, 0.0, 2.781], [-4.659, 2.69, 2.781], [-6.212, 5.38, 2.781], [0.0, 0.0, 2.781], [-1.553, 2.69, 2.781], [-3.106, 5.38, 2.781], [-6.214, 0.018, 4.666], [-7.754, 2.687, 4.674], [-3.104, 0.008, 4.701], [-4.656, 2.679, 4.684], [-6.207, 5.379, 4.674], [-0.01, -0.004, 4.711], [-1.554, 2.7, 4.674], [-3.105, 5.374, 4.701], [-7.762, -0.869, 5.246], [-1.53, 4.483, 5.27], [-4.676, -0.891, 5.239], [-6.209, 1.802, 5.298], [-7.753, 4.471, 5.256], [-3.126, 7.161, 5.281], [-3.096, 1.814, 5.29], [-4.665, 4.461, 5.264], [-4.696, -0.888, 7.113], [-4.665, 4.434, 7.16], [-7.752, -0.852, 7.123], [-7.752, 4.485, 7.145], [-1.501, 4.484, 7.166], [-6.211, 1.811, 7.216], [-3.153, 7.14, 7.247], [-3.084, 1.831, 7.216], [0.019, 0.05, 7.602], [-6.195, 5.399, 7.724], [-3.093, 5.26, 7.693], [-3.215, 0.035, 7.72], [-6.209, 0.012, 7.795], [-4.661, 2.668, 7.858], [-7.755, 2.723, 7.845], [-1.488, 2.718, 7.833], [-0.1, 0.054, 9.441], [-6.179, 5.401, 9.576], [-3.096, 5.31, 9.595], [-6.166, 0.024, 9.67], [-3.168, -0.041, 9.624], [-4.612, 2.626, 9.812], [-3.156, 7.126, 9.496], [-1.407, 2.784, 9.749], [-7.758, 2.825, 9.797], [-7.848, 4.743, 10.154], [-2.894, 1.727, 10.263], [-4.675, 4.483, 10.235], [-6.27, 1.756, 10.375], [-7.613, -0.957, 10.366], [-1.551, 4.606, 10.466], [-4.744, -0.982, 10.479], [-6.601, -2.087, 11.819], [-4.862, 4.644, 12.201], [-6.544, 1.484, 12.389], [-1.771, 5.363, 12.409], [-5.044, 5.968, 12.34], [-7.208, 3.962, 12.87], [-1.06, 0.064, 12.689], [-4.244, 2.328, 12.71], [-3.617, -0.821, 12.633], [-6.405, 1.643, 13.722], [-1.833, 5.904, 13.603], [-5.833, -0.805, 13.986], [-0.972, 3.721, 14.478], [-4.158, 5.383, 14.537], [-8.293, -1.557, 14.638], [-3.526, 2.935, 14.775], [-6.683, 4.864, 14.898], [-7.934, -1.048, 15.802], [-3.206, 3.47, 15.932], [-6.34, 5.343, 16.049], [-5.776, 2.586, 16.007], [-8.908, 4.51, 16.063], [-2.62, 1.023, 16.321], [-3.562, 6.533, 16.535], [-5.094, 0.143, 16.378], [-8.202, 2.02, 16.599], [-3.304, 6.964, 17.718], [-4.9, 0.575, 17.591], [-7.868, 2.383, 17.79], [-7.397, -0.2, 17.85], [-2.658, 4.422, 18.014], [-5.745, 6.259, 18.166], [-5.228, 3.559, 18.184], [-8.312, 5.346, 18.214], [-2.069, 1.887, 18.376], [-4.9, 4.092, 19.317], [-8.004, 5.902, 19.344], [-1.739, 2.394, 19.536], [-1.152, -0.13, 19.886], [-4.28, 1.597, 19.792], [-7.295, 3.452, 20.032], [-6.334, 1.367, 21.245], [-2.065, 5.404, 20.201], [-3.587, -0.72, 20.486]]}}], "notes_on_the_results": {"notes": ["the relaxation of cell 3 stopped before it had settled, so those values aren't a fully relaxed interface's", "the search could add or remove atoms at the chemical potentials given, as if from a reservoir, and the interface energy includes what that gained; had the two crystals been their only source, with pure elements left over, the same cells would give 2.06 J/m², or less if those elements reacted in turn"]}, "run_times": ["structure search with the learned potential PET-MAD, 4 runs (104 to 207 atoms): 549 to 671 s each on 16 vCPUs (Intel Xeon).", "r²SCAN relaxation in our DFT code, 3 runs (104 to 206 atoms): 129 to 1,140 s each on 16 vCPUs (AMD EPYC, Intel Xeon).", "r²SCAN single point in our DFT code (122 atoms): 226 s on 16 vCPUs (AMD EPYC).", "r²SCAN single point in our DFT code, 2 runs (104 to 206 atoms): 61 to 158 s each on 16 vCPUs (AMD EPYC)."]}